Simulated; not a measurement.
{"step": "SiH3F* → SiH3* + F*", "face": "IrSi(011)", "about": "Part of a network of reactions for the thermal atomic layer deposition of IrSi on itself. The slab was cut from the crystal at rev-vdW-DF2's lattice (a = 5.556, b = 3.295, c = 6.265 Å), and is 7.4 Å thick, with its lowest 50% of atoms held and Si outermost. In rev-vdW-DF2 it had the lowest surface energy, by only 1 to 3%, of 38 endings of 9 low-index faces that aren't polar, each in its smallest cell, at chemical potentials midway between those of the film's equilibria with its two neighbouring solids. In rev-vdW-DF2's tests of this slab with Cl, CO and an adatom, a finer k-mesh than the energies' moved an energy of adsorption by up to 0.03 eV (1.6%), and more held layers by 0.07 eV (4.1%), where the percentages are of those energies' mean size.", "method": "Plane-wave PAW DFT in our DFT code. rev-vdW-DF2 made the structures and vibrations, from starts that learned potentials proposed, and r²SCAN+rVV10, optB88-vdW and RPBE are single points on those structures. optB88-vdW is close kin to rev-vdW-DF2, so their agreement shows little, and RPBE has no dispersion, so it binds large fragments too weakly. A star marks what is adsorbed. Each fragment is alone in its cell on a clean face, where a film that grows is crowded and rough. Energies are electronic, with no zero-point energy unless they say so. The slab is Ir48Si48, with its lowest 48 atoms held, in a cell of 1.57 nm² by 25 Å, with a dipole correction. Its k-mesh is 2×2 shifted for structures and 2×2 shifted for energies, which are extrapolated from a Gaussian smearing of 0.2 eV. Each energy had a search for lower electronic states. rev-vdW-DF2's also tested for a magnet, and the other methods have spin only where it found one. Wavenumbers are with the slab held still, so by the reduced mass the stretch of a bond to one of its atoms is too low, by up to about half where that atom is much the lighter. Reactants and products are each at their lowest found, and apart, from runs that aren't among those timed here. For a metal complex that any cycle doses, a whole silane, H2, O2, O3 and N2O, that is only among the forms in which it lands from the gas. Free molecules and solids were relaxed in rev-vdW-DF2 too, in cells and meshes of their own, and each method has one cutoff for them and the slab. Atoms count as bonded within 1.22 times the sum of their covalent radii plus 0.1 Å, and hollows of different stacking aren't told apart.", "search": "The learned potential PET-MAD began 36 scans and 80 guesses with the bonds half made, and refined the lowest, which it also tried at 24 other places. Another learned potential climbed from 32 copies of the lowest tops. DFT tried 2 of the lowest paths, and a lower one may exist. Moves between sites and conformers are taken to be faster than the step. One calculator jumped between all these structures, which is the likely cause of any warning on its trajectory's energy.", "known_errors": ["Against 15 barriers of small molecules on Ru, Rh, Ir and NiAl, derived from measurements (three are those of functionals that match molecular beams, one of them RPBE), the mean absolute error was 0.41 eV (46% of the mean size) in rev-vdW-DF2, 0.50 (55%) in r²SCAN+rVV10, 0.35 (39%) in optB88-vdW and 0.16 (18%) in RPBE. On average rev-vdW-DF2 put the 7 from the gas 0.56 eV (77%) too low, the 5 splittings on the surface 0.29 eV (31%) too low and the 3 recombinations 0.28 eV (22%) too high. In rev-vdW-DF2, 29 differences between them of over 0.2 eV (0.87 on average) were 58% off, and 86% had the right sign. So rev-vdW-DF2 missed our pass mark (0.2 eV and 25%, with differences under 50% off and 85% right in sign). RPBE met it. Trends between faces are barely tested. No measured case had a halogen, a precursor or a large ligand, or was on Mo or a silicide.", "A random 162 steps were searched again on PET-MAD alone, about three times as hard and from another seed. In rev-vdW-DF2 its top was over 0.1 eV lower (about 14% of a typical barrier) in 24, and that much higher in 11. Only 10 of the lower ones were converged saddles that lead to the products, and those were at most 0.5 eV lower.", "As a test of the program alone, VASP made r²SCAN+rVV10 single points on the same structures for 1099 steps of smaller fragments without spin. Its barriers differed from our DFT code's by a mean 0.004 eV (0.6% of their mean size), and by at most 0.03."], "outcome": "The top is a saddle that was converged on DFT's forces, with a negative curvature along its mode. DFT relaxations from its two sides gave the structures before and after it. Those could stop at 0.05 eV/Å, so either may be a shelf and no true minimum.", "top_above_the_reactants_eV": {"rev-vdW-DF2": 0.4, "r²SCAN+rVV10": 0.36, "optB88-vdW": 0.44, "RPBE": 0.58, "range": "0.22 eV, 49% of their mean size (0.08 eV without RPBE)"}, "top_above_the_free_molecule_eV": {"rev-vdW-DF2": 0.11, "r²SCAN+rVV10": -0.01, "optB88-vdW": 0.14, "RPBE": 0.73, "range": "0.74 eV, 299% of their mean size (0.15 eV without RPBE)", "signs": "too near zero to tell"}, "reaction_energy_eV": {"rev-vdW-DF2": -1.66, "r²SCAN+rVV10": -1.97, "optB88-vdW": -1.5, "RPBE": -1.5, "range": "0.47 eV, 28% of their mean size (0.47 eV without RPBE)", "signs": "agree"}, "rates": {"about": "By transition-state theory, at kT/h over the highest in free energy of the top and the two sides, with no tunnelling, diffusion or count of equivalent paths. Where two fragments meet, a constant is per site, and is to be multiplied by both coverages. The adsorbate's atoms vibrate harmonically on a rigid slab, with imaginary modes and those under 50 cm⁻¹ raised to that, which understates the entropy of what is loosely bound.", "°C": [200, 300, 400], "forward": {"rev-vdW-DF2_zero_point_change_to_the_top_eV": -0.02, "rev-vdW-DF2_prefactor_over_the_top_at_300_°C_per_s": "4.8e+11", "log10_rate_constant_per_s": {"rev-vdW-DF2": [7.6, 8.4, 8.9], "r²SCAN+rVV10": [8.0, 8.7, 9.2], "optB88-vdW": [7.2, 8.0, 8.6], "RPBE": [5.7, 6.8, 7.5], "range": [2.3, 1.9, 1.7], "range_without_RPBE": [0.8, 0.7, 0.6]}}, "backward": {"rev-vdW-DF2_zero_point_change_to_the_top_eV": 0.0, "rev-vdW-DF2_prefactor_over_the_top_at_300_°C_per_s": "3.0e+13", "log10_rate_constant_per_s": {"rev-vdW-DF2": [-8.6, -4.7, -1.9], "r²SCAN+rVV10": [-11.5, -7.1, -4.0], "optB88-vdW": [-7.2, -3.6, -1.0], "RPBE": [-8.7, -4.8, -2.0], "range": [4.3, 3.5, 3.0], "range_without_RPBE": [4.3, 3.5, 3.0]}}, "from_the_gas": {"about": "Of an ideal gas that is trapped at every collision, and then either leaves or takes this step, on 15 sites a nm².", "collisions_per_site_and_s_at_10_Pa": [11000.0, 10000.0, 9600.0], "log10_chance_per_collision": {"rev-vdW-DF2": [-4.6, -4.3, -4.0], "r²SCAN+rVV10": [-3.3, -3.2, -3.1], "optB88-vdW": [-4.9, -4.5, -4.1], "RPBE": [-11.2, -9.7, -8.6], "range": [7.9, 6.5, 5.5], "range_without_RPBE": [1.6, 1.3, 1.0]}}}, "in_rev-vdW-DF2": {"apart": {"SiH3F*": "no bond to the slab", "F*": "F to 1 Si", "SiH3*": "Si to 2 Ir; H to 1 Ir"}, "along_the_path": {"before": {"eV_against_the_top_on_the_structures_mesh": -0.39, "parting_F1–Si2_Å": 1.63, "bonded": "no bond to the slab"}, "top": {"eV_against_the_top_on_the_structures_mesh": 0.0, "parting_F1–Si2_Å": 1.84, "bonded": "F to 1 Si"}, "after": {"eV_against_the_top_on_the_structures_mesh": -2.13, "parting_F1–Si2_Å": 3.44, "bonded": "F to 1 Si; Si to 2 Ir; H to 1 Ir"}}, "at_the_top": {"bonds_to_the_slab_Å": {"F1–Si(s)": [1.85]}, "own_bonds_Å": {"F1–Si2": 1.84, "Si2–H3": 1.48, "Si2–H4": 1.49, "Si2–H5": 1.49}, "bader_charge_e": -0.26, "bader_charges_e": {"F1": -0.92, "Si2": 2.58, "H3": -0.65, "H4": -0.63, "H5": -0.64}, "work_function_eV": {"clean": 4.95, "with_it": 4.8}, "largest_move_of_a_slab_atom_Å": 0.09, "wavenumbers_cm-1": "256i 53 94 136 154 256 375 531 635 871 880 971 2065 2153 2203", "structure_Å": "F1 0.00 0.00 1.87; Si2 0.99 -1.50 2.29; H3 -0.09 -2.38 2.79; H4 2.10 -2.28 1.67; H5 1.61 -0.71 3.39; Si(s) -0.14 0.28 0.05"}}, "notes": ["SiH3F* is taken as it lands from the gas, with no full bond from its Si to the slab. A form with one may be much lower, and may be the one in which it lands on another face.", "In RPBE the reactant lies above the free molecule at this structure, so that method's rates here mean little."], "doubts": ["Some of these results are doubtful; see the notes after them."], "notes_on_the_results": {"doubts": ["On PET-MAD the molecule broke as it landed in 5 of 40 tries, so it probably also has a faster way to split than this one."]}, "run_times": ["a search for a fragment's poses with the learned potential PET-MAD (101 atoms): 232 s on 16 vCPUs (Intel Xeon).", "a search for a step's saddles with the learned potential PET-MAD (101 atoms): 2,839 s on 16 vCPUs (AMD EPYC).", "rev-vdW-DF2 search for a saddle and its ends in our DFT code, with the learned potential PET-MAD choosing the steps, 2 runs (101 atoms): 610 to 918 s each on 16 vCPUs (AMD EPYC, Intel Xeon).", "rev-vdW-DF2 relaxation of a slab in our DFT code (96 atoms): 55 s on 16 vCPUs (AMD EPYC).", "rev-vdW-DF2 single point on a slab in our DFT code, with a search for lower electronic states, 3 runs (96 to 101 atoms): 29 to 420 s each on 16 vCPUs (AMD EPYC, Intel Xeon).", "r²SCAN+rVV10 single point on a slab in our DFT code, with a search for lower electronic states, 2 runs (96 to 101 atoms): 116 to 508 s each on 16 vCPUs (AMD EPYC, Intel Xeon).", "optB88-vdW single point on a slab in our DFT code, with a search for lower electronic states, 2 runs (96 to 101 atoms): 31 to 55 s each on 16 vCPUs (AMD EPYC, Intel Xeon).", "RPBE single point on a slab in our DFT code, with a search for lower electronic states, 2 runs (96 to 101 atoms): 21 to 29 s each on 16 vCPUs (AMD EPYC).", "searches for saddles and their ends with a learned potential, and not DFT (101 atoms): 21 s on one shared H100.", "rev-vdW-DF2 force constants of an adsorbate by finite differences in our DFT code (101 atoms): 494 s on 16 vCPUs (AMD EPYC)."]}